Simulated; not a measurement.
{"formula": "Er2Fe2Si2C", "space_group": "C2/m", "property": "plasma frequency and Fermi velocity", "method": {"name": "r²SCAN", "program": "Our DFT code and BoltzTraP2 26.3.1", "known_error": "In our tests on 28 metals, its plasma frequencies missed the measured ones by 13% in the median and were mostly too high, most of all in the magnets Fe and FeSn, at 1.7 and 2.6 times the measured."}, "notes": ["The sums over the Fermi surface are at 300 K, without spin–orbit coupling, averaged over magnetic domains. The plasma frequency is Drude's, unscreened. All electrons are taken to have one mean free path λ, which isn't calculated. Correlations that make electrons heavier are left out.", "These are the figures of the magnetic order that is given, and can change much with that order.", "The remaining notes are on the crystal's structure and ground state.", "Er is calculated as trivalent, with its 4f electrons held in the core, so their moment and levels are left out. Its PAW file is pslibrary's, regenerated with an added f projector that was set by agreement with VASP.", "r²SCAN can give a metal moments that are too large, or that the real one lacks, and can choose the wrong order."], "caution": "Some of these results are doubtful; see the notes after them.", "values": {"plasma_frequency_eV": 1.59, "rms_fermi_velocity_1e5_m_per_s": 2.14, "resistivity_times_mean_free_path_1e-16_ohm_m2": 46.3, "lowest_plasma_frequency_eV": 1.28, "highest_plasma_frequency_eV": 1.79, "resistivity_times_mean_free_path_along_best_axis_1e-16_ohm_m2": 36.6, "resistivity_times_mean_free_path_along_worst_axis_1e-16_ohm_m2": 66.1}, "structure": {"cell": {"a": 10.488, "b": 3.898, "c": 6.713, "beta": 129.24}, "sites": [["Er", "4i", 0.4414, 0, 0.1746], ["Fe", "4i", 0.202, 0, 0.3046], ["Si", "4i", 0.1572, 0, 0.6046], ["C", "2a", 0, 0, 0]], "relaxed_in": "r²SCAN", "starting_structure": "a calculated one from the Materials Project"}, "ground_state": {"method": "r²SCAN", "program": "our DFT code", "energy_above_hull_meV_per_atom": 0, "magnetic_order_without_4f_moments": "antiferromagnetic"}, "notes_on_the_results": {"notes": ["The plasma frequency is 1.79 eV at 7° from the normal to the bc plane, 1.65 along b and 1.28 at 7° from c, with a root mean square of 1.59. On their own k-mesh, these sums have 0.32 states per eV and atom at the Fermi level.", "The resistivity times λ is 36.6 × 10⁻¹⁶ Ω m² at 6° from the normal to the bc plane, 44.9 along b and 66.1 at 6° from c, with a harmonic mean of 46.3.", "A check of the slopes at some points suggests that the interpolation makes the plasma frequency about 3% too low.", "The remaining notes are on the crystal's structure and ground state.", "In its magnetic order, a distortion shifts atoms by up to 0.01 Å, which is averaged out in the structure that is given."]}, "run_times": {"this_property": ["Our DFT code, r²SCAN single point with band energies, 33 runs (14 atoms, 576 k-points, spin-polarised): from 54 s (bands at 673 k-points) to 1.7 min (bands at 672 k-points) on 16 vCPUs (AMD EPYC), summing to 42 min.", "BoltzTraP2, band interpolation and Boltzmann transport, 3 runs (14 atoms, 12 bands): from 4 s (203 irreducible k-points) to 11 s (1,402 irreducible k-points) on 4 vCPUs (AMD EPYC), summing to 20 s.", "BoltzTraP2, band interpolation and Boltzmann transport, 2 runs (14 atoms, 12 bands): 38 s (4,141 irreducible k-points) and 6.0 min (11,435 irreducible k-points) on 32 vCPUs (AMD EPYC).", "Together these used 15 vCPU-hours."]}}